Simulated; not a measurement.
{"formula": "Y4SnBi3", "space_group": "Pm-3m", "property": "Bader charges", "method": {"name": "r²SCAN+rVV10, with Bader's analysis of the density", "program": "our DFT code", "known_error": "In our tests on over 100 crystals, our DFT code's and VASP's mean charges of an element differed by 0.01 e in the median, and by about 0.3 e at most, in perchlorates, where our DFT code's match a calculation with all the electrons."}, "notes": ["Sites are numbered by element in the order of the structure's list, and are given only where an element's atoms differ by 0.05 e or more.", "A Bader charge is not an oxidation state: in a salt it's usually smaller, and in an alloy it also counts how the atoms share the space.", "Our own script averages the atoms' charges, and gives any maximum of the density on a bond between two like atoms of a non-metal or metalloid to those atoms.", "Electrons between the atoms, as in an electride, count as an atom's unless the density has a maximum there.", "The values leave out spin–orbit coupling."], "values": {"mean_charges_e": {"Y": 1.67, "Sn": -1.7, "Bi": -1.66}, "charges_of_unlike_sites_e": {"Y1": 1.71, "Y2": 1.66}, "mean_basin_volumes_Å3": {"Y": 17.6, "Sn": 43.6, "Bi": 44.2}}, "structure": {"cell": {"a": 6.27}, "sites": [["Y", "1a", 0, 0, 0], ["Y", "3c", 0, 0.5, 0.5], ["Sn", "1b", 0.5, 0.5, 0.5], ["Bi", "3d", 0.5, 0, 0]], "relaxed_in": "r²SCAN+rVV10", "starting_structure": "a calculated one from the Alexandria database"}, "ground_state": {"method": "r²SCAN+rVV10", "program": "our DFT code", "energy_above_hull_meV_per_atom": 58, "magnetic_order": "none"}, "run_times": {"this_property": ["Our DFT code, r²SCAN+rVV10 single point with Bader charges (8 atoms, 500 k-points): 14 s on 4 vCPUs (AMD EPYC)."]}}